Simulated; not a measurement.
{"formula": "CsBi2", "space_group": "Fd-3m", "property": "relaxed structure and ground state", "method": {"name": "r²SCANh", "program": "dft", "in_general": "The crystal is relaxed with density functional theory in a plane-wave PAW code, using r²SCANh, a hybrid of r²SCAN with a tenth of exact exchange, with spin. DFT starts from a learned potential's guess (PET-MAD or PET-OMat) where that lies near the starting structure, and from the starting structure too where the guess goes far. A few collinear magnetic orders are tried wherever a moment survives, and the relaxation keeps the starting symmetry unless such an order lowers it. All this is at 0 K, for perfectly ordered crystals, without zero-point energy, spin–orbit coupling, a Hubbard U or long-range dispersion forces. Here r²SCAN relaxes each crystal first and searches its magnetic orders. r²SCANh then relaxes it again on a coarser k-mesh, and its energy is corrected to a finer mesh by the change that r²SCAN shows between the two. That leaves an error of about 2 meV per atom in an insulator, and up to 20 in a metal. Where both functionals give a crystal no moments and a gap of over 0.15 eV, and r²SCAN shows that the coarser mesh displaces its structure, that is corrected in the same way."}, "caution": "Some of these results are doubtful; see the notes after them.", "structure": {"origin_choice": 2, "cell": {"a": 9.77}, "sites": [["Cs", "8a", 0.125, 0.125, 0.125], ["Bi", "16d", 0.5, 0.5, 0.5]], "relaxed_in": "r²SCANh", "starting_structure": "a calculated one from the Materials Project", "before_relaxation": {"space_group": "Fd-3m", "origin_choice": 2, "cell": {"a": 9.759}, "sites": [["Cs", "8a", 0.125, 0.125, 0.125], ["Bi", "16d", 0.5, 0.5, 0.5]]}}, "values": {"volume_Å3_per_atom": 38.85, "density_g_per_cm3": 7.85, "formation_energy_eV_per_atom": -0.355, "band_gap_eV": 0.0, "magnetic_order": "none"}, "notes_on_the_results": {"notes": ["Relaxed CsBi₂: space group Fd-3m, 6 atoms in the primitive cell, 38.85 Å³ per atom, 7.85 g/cm³", "Neighbours: Cs has 12 Bi at 4.05 Å and 4 Cs at 4.23 Å. Bi has 6 Bi at 3.45 Å and 6 Cs at 4.05 Å.", "Formation energy: −0.355 eV per atom, from bcc Cs (space group Im-3m) and rhombohedral Bi (space group R-3m).", "Magnetism: no moments. No lower state with moments came from a search in r²SCAN.", "r²SCANh began from r²SCAN's result, and ran on a coarser k-mesh. Its energy is corrected to a finer mesh by the change that r²SCAN shows between the two, which in a metal leaves it uncertain by 5 to 20 meV per atom. That finer k-mesh (8×8×8) was chosen by PBEsol single points, as the coarsest of those tried that came within 3 meV per atom and 0.03 GPa of a run with 24,389 points. A metal's energy can swing from one mesh to the next, so the next finer ones needn't come as near.", "The structure isn't corrected for r²SCANh's coarser mesh, on which r²SCAN's pressure is 0.2 GPa too high, so its volume is probably too large, by roughly 1%. r²SCANh left r²SCAN's cell as it was, since its stress was already within its tolerance.", "r²SCAN had relaxed the crystal to 38.85 Å³ per atom.", "Band gap (r²SCANh): none, so it is a metal."], "on_the_method": {"caveats": ["The structure isn't corrected for r²SCANh's coarser mesh, on which r²SCAN's pressure is 0.2 GPa too high, so its volume is probably too large, by roughly 1%."]}}, "run_times": {"this_calculation": ["r²SCAN single point, 10 runs: from 4 s (6 atoms, 5×5×5 k-mesh, spin-polarised, light settings) to 20 s (12 atoms, 108 k-points, spin-polarised, light settings) on 4 vCPUs, summing to 96 s.", "r²SCAN relaxation, 3 runs (6 atoms): from 9 s (6×6×6 k-mesh, spin-polarised, 3 steps) to 21 s (8×8×8 k-mesh, 4 steps) on 4 vCPUs, summing to 40 s.", "PBEsol single point, 10 runs (6 atoms): from 6 s (432 k-points) to 2.1 min (29×29×29 k-mesh) on 4 vCPUs (Intel Xeon), summing to 5.8 min.", "r²SCANh relaxation (6 atoms, 4×4×4 k-mesh, 2 steps): 54 s on 16 vCPUs (Intel Xeon).", "Together these used 47 vCPU-minutes."]}}